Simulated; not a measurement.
{"formula": "Ni3(BO3)2", "space_group": "Pnnm", "property": "the electronic and static permittivities, Born charges and optical vibrations at Γ", "method": {"name": "the dielectric response, starting from the crystal as relaxed in LDA", "program": "our DFT code", "run_in": "LDA", "as_run": ["Our DFT code calculated the response to a field and the vibrations at Γ by perturbation theory in LDA, for the relaxed crystal, in its magnetic order and averaged over that order's domains."], "by_quantity": ["birefringence: LDA, of the electrons alone, at long wavelengths; in size", "refractive index: LDA, of the electrons alone, at long wavelengths"], "in_general": "Perturbation theory gives the electronic permittivity and, except in most magnets, the Born charges. Where it can't take the ground state's functional, another stands in. Harmonic vibrations give the ions' part. Against measurements, r²SCAN's electronic permittivity was typically 5% off (HSE06's 2%), at worst 31% high or 66% low, and the top frequency 3%. Across 120 crystals, r²SCAN's static permittivity was typically 4% off below 20, and 21% above. Our DFT code gives the electrons' response and force constants. A repeat uses VASP. Our own scripts take slopes where runs give only forces or Berry phases, impose symmetry and sum rules, find the modes, and apply Gonze and Lee's formulas.", "caveats": ["In our tests r²SCAN's ε∞ was 7% above measurement in GaAs, but 29% in Cu₂O, whose band edge has d states."]}, "notes": ["Our DFT code calculated the response to a field and the vibrations at Γ by perturbation theory in LDA, for the relaxed crystal, in its magnetic order and averaged over that order's domains."], "caution": "Some of these results are doubtful; see the notes after them.", "values": {"electronic_permittivity": 10.03, "static_permittivity": 13.0, "refractive_index": 3.168, "birefringence": 0.321, "lowest_optical_vibration_at_Γ_in_cm⁻¹": 136, "highest_vibration_at_Γ_without_the_longitudinal_shift_in_cm⁻¹": 1269, "highest_vibration_at_Γ_with_the_longitudinal_shift_in_cm⁻¹": 1318}, "structure": {"cell": {"a": 4.361, "b": 5.289, "c": 8.116}, "sites": [["Ni", "2a", 0, 0, 0], ["Ni", "4f", 0, 0.5, 0.1835], ["B", "4g", 0.4587, 0.2541, 0], ["O", "4g", 0.2399, 0.6747, 0], ["O", "8h", 0.2035, 0.7004, 0.357]], "relaxed_in": "LDA", "starting_structure": "a measured one from the Crystallography Open Database"}, "notes_on_the_results": {"notes": ["Electronic permittivity ε∞, with the ions held: 11.29 along a, 9.57 along b and 9.24 along c, with a mean of 10.03. Well below the gap and above the vibrations, the mean gives a refractive index of 3.168, and the birefringence is 0.321. In LDA, whose gaps are usually too narrow, the least direct gap is only 0.64 eV, so the index and the figures that follow from it may be too large. In our tests r²SCAN's ε∞ was 7% above measurement in GaAs, but 29% in Cu₂O, whose band edge has d states.", "Born charges in e, as means over directions: Ni1 +1.74 (principal values +0.98, +1.88 and +2.35), Ni2 +1.79 (principal values +1.56, +1.83 and +1.99), B +2.29 (principal values +1.17, +2.07 and +3.62), O1 −1.84 (principal values −2.68, −1.59 and −1.26), O2 −1.55 (principal values −1.94, −1.42 and −1.30).", "Static permittivity, with the ions free and the cell held: 14.9 along a, 12.8 along b and 11.3 along c, with a mean of 13.0. Of the 2.95 that the ions add to the mean, 0.40 comes from the vibration at 347 cm⁻¹ (kinetic energy 50% Ni and 41% O), 0.36 from that at 1258 cm⁻¹ (75% B and 25% O) and 0.36 from that at 563 cm⁻¹ (59% B and 40% O). The lowest vibration that adds 0.1 or more is at 322 cm⁻¹ (57% O, 26% Ni and 18% B), and adds 0.30. The polar vibrations' mean frequency, weighted by what each adds and taken over inverse squares, is 415 cm⁻¹. That leaves out those under 263 cm⁻¹, which together add only 0.06.", "Optical vibrations at Γ, without the longitudinal shift, run from 136 to 1269 cm⁻¹, and number 63. The lowest one's kinetic energy is 58% Ni and 36% O, and the highest one's 73% B and 27% O. With the field that a long polar wave brings, the highest frequency in any direction is 1318 cm⁻¹."], "on_the_method": {"caveats": ["In LDA, whose gaps are usually too narrow, the least direct gap is only 0.64 eV, so the index and the figures that follow from it may be too large."]}}, "run_times": {"this_calculation": ["Our DFT code, LDA DFPT Γ-point phonons, permittivity and Born charges with their ground state (44 atoms, 120 k-points, 144-point k-mesh for the field's response in a reduced basis, spin-polarised): 55 min on 32 vCPUs (AMD EPYC)."]}}